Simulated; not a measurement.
{"formula": "Na2MgGeO4", "space_group": "Pc", "property": "dielectric response", "method": {"name": "r²SCAN perturbation theory, at 0 K", "program": "dft", "known_error": "In our tests against measurements, in r²SCAN, electronic permittivities of main-group and closed-shell compounds were typically 4% too high (65 crystals), and static ones under 20 were 4% off (85, mostly measured at room temperature)."}, "notes": ["The indices and the reflectance, at normal incidence, hold well below the gap and above the vibrations, and the polarisability is by Clausius and Mossotti's relation. A single permittivity is a mean over directions, and the single index and the reflectance follow from the mean electronic permittivity. The principal indices are listed lowest first, and the birefringence is their spread.", "Tensors have x along a and y in the plane of a and b, and a Born tensor is that of the atom at its site's listed position, with a row for each direction of the field. An element's sites are numbered in the structure's order.", "The listed frequencies are harmonic, at Γ and transverse, with each degenerate set given once. Stability away from Γ wasn't calculated.", "The static permittivity is for a cell that keeps its shape, so it leaves out any part from a piezoelectric strain.", "The remaining notes are on the crystal's structure and ground state.", "The gap in r²SCAN is typically 20 to 30% too narrow, by our tests."], "structure": {"cell": {"a": 5.33, "b": 5.625, "c": 8.89, "beta": 126.78}, "sites": [["Na", "2a", 0, 0.1731, 0], ["Na", "2a", 0.2534, 0.3204, 0.7554], ["Mg", "2a", 0.7367, 0.3165, 0.2499], ["Ge", "2a", 0.4853, 0.1833, 0.5027], ["O", "2a", 0.1305, 0.2072, 0.4749], ["O", "2a", 0.4243, 0.2938, 0.2982], ["O", "2a", 0.5942, 0.1187, 0.031], ["O", "2a", 0.7715, 0.3477, 0.704]], "relaxed_in": "r²SCAN", "starting_structure": "a calculated one from the Materials Cloud three-dimensional crystals database, as copied in the data set Massive Atomic Diversity"}, "values": {"static_permittivity": 5.38, "electronic_permittivity": 2.59, "ionic_permittivity": 2.79, "refractive_index": 1.61, "principal_refractive_indices": [1.602, 1.613, 1.615], "birefringence": 0.013, "reflectance_below_the_gap": 0.055, "electronic_polarisability_Å3_per_formula_unit": 8.83, "static_permittivity_tensor": [[5.93, 0, -0.01], [0, 5.37, 0], [-0.01, 0, 4.86]], "electronic_permittivity_tensor": [[2.6, 0, 0], [0, 2.61, 0], [0, 0, 2.57]], "born_charges_e": [{"site": "Na1", "mean": 1.05, "tensor": [[1.07, -0.04, 0], [0, 0.99, 0], [0.01, 0, 1.1]]}, {"site": "Na2", "mean": 1.02, "tensor": [[1.04, -0.02, -0.04], [0.01, 1.04, -0.03], [0.02, 0.04, 0.98]]}, {"site": "Mg", "mean": 1.88, "tensor": [[1.89, -0.08, 0.18], [0.03, 1.96, 0.13], [-0.16, -0.17, 1.78]]}, {"site": "Ge", "mean": 2.82, "tensor": [[2.85, 0.02, -0.07], [-0.04, 2.78, 0.07], [0.07, -0.09, 2.83]]}, {"site": "O1", "mean": -1.68, "tensor": [[-2.24, 0.11, -0.27], [0.09, -1.31, 0.03], [-0.24, 0.09, -1.48]]}, {"site": "O2", "mean": -1.7, "tensor": [[-1.82, -0.14, 0.4], [-0.13, -1.41, 0.17], [0.41, 0.27, -1.87]]}, {"site": "O3", "mean": -1.69, "tensor": [[-1.39, -0.14, 0], [-0.14, -2.18, -0.28], [0.02, -0.26, -1.49]]}, {"site": "O4", "mean": -1.71, "tensor": [[-1.4, -0.08, -0.18], [-0.04, -1.87, -0.4], [-0.14, -0.47, -1.85]]}], "infrared_active_frequencies_cm-1": [110, 122, 125, 152, 152, 164, 181, 185, 194, 203, 205, 213, 217, 220, 236, 245, 246, 254, 275, 295, 305, 317, 321, 333, 336, 350, 357, 380, 383, 404, 426, 456, 475, 489, 509, 513, 536, 718, 727, 729, 738, 742, 766, 772, 788], "permittivity_that_each_adds": [0.0, 0.01, 0.0, 0.0, 0.0, 0.01, 0.01, 0.01, 0.28, 0.0, 0.15, 0.18, 0.05, 0.02, 0.19, 0.02, 0.04, 0.0, 0.02, 0.05, 0.0, 0.07, 0.06, 0.16, 0.14, 0.0, 0.03, 0.02, 0.26, 0.02, 0.01, 0.08, 0.19, 0.04, 0.01, 0.21, 0.01, 0.04, 0.11, 0.14, 0.14, 0.0, 0.0, 0.0, 0.01], "other_optical_frequencies_cm-1": [], "highest_polar_longitudinal_frequency_cm-1": 816}, "ground_state": {"method": "r²SCAN", "program": "dft", "energy_above_hull_meV_per_atom": 0, "magnetic_order": "none"}, "notes_on_the_results": {"notes": ["Of the 2.79 that the ions add to the mean permittivity, 0.28 comes from the vibration at 194 cm⁻¹ (kinetic energy 85% Na) and 0.26 from that at 383 cm⁻¹ (60% O and 24% Mg). The polar vibrations' mean frequency, weighted by what each adds and taken over inverse squares, is 298 cm⁻¹. That leaves out those under 194 cm⁻¹, which together add only 0.04.", "The lowest optical vibration's kinetic energy is 38% O, 36% Ge and 24% Na, and the highest one's 92% O."]}, "run_times": {"this_property": ["r²SCAN DFPT Γ-point phonons, permittivity and Born charges with their ground state (16 atoms, 48 k-points, further k-points of its own for the field's response): 2.4 min on 4 vCPUs (Intel Xeon 6975P-C)."]}}